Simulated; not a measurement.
{"formula": "ScP5", "space_group": "P2_1/m", "property": "orbital make-up of the electronic states", "method": {"name": "r²SCAN, with Löwdin's projections of the states", "program": "our DFT code", "known_error": "In our tests on 61 crystals, our DFT code and VASP agreed within 0.05 eV on a centre and 1 point on a share nine times in ten, but another choice of orbitals often changes a share by 10 to 60% of itself, and typically moves a centre by 0.1 eV, or by 0.3 for an early metal's d and 0.7 for a metal's p."}, "notes": ["Our DFT code projects the states on free atoms' orbitals, made orthogonal by Löwdin's method, and our own script averages over energy, so counts and shares are approximate.", "A shell's centre is the mean energy of the middle 80% of its filled states, over all its element's atoms, and its marks are the means around their 10% and 90% points. Its count includes its share of the bonds, so a formally empty shell has one too.", "Energies are from the valence-band top, and states are counted down to −17 eV. A shell may have gaps between its marks, so its centre is a mean and needn't be a level. Weight in a distant band can pull a mark far out, and the centre too.", "The shares of the highest filled and the lowest empty state are means over any states that are degenerate with them. Those within 0.3 eV can differ, since a flatter band nearby can outweigh that state.", "The rest of the states lies in shells that aren't named, such as most elements' outer s, or in no orbital, as between the atoms. Most metals' empty p shells aren't projected on, so their neighbours' counts and shares take in part of that weight.", "The d shell of Sc is wide enough to take in part of the neighbours' states, so its weight in the filled states can be too high."], "caution": "The crystal's structure or ground state is in some doubt; see the notes after the results.", "structure": {"cell": {"a": 4.824, "b": 9.172, "c": 5.213, "beta": 103.18}, "sites": [["Sc", "2e", -0.0054, 0.25, 0.3465], ["P", "2e", 0.2624, 0.25, 0.8835], ["P", "4f", 0.2778, 0.5273, 0.4045], ["P", "4f", 0.3825, 0.5949, 0.04]], "relaxed_in": "r²SCAN", "starting_structure": "a calculated one, made by putting other elements into a structure from the Materials Project or the Crystallography Open Database and relaxing it with the learned potential PET-OMat"}, "values": {"filled_shells": {"Sc 3d": {"electrons_per_atom": 1.7, "centre_eV": -1.93, "lower_mark_eV": -6.8, "upper_mark_eV": -0.5}, "P 3p": {"electrons_per_atom": 3.5, "centre_eV": -3.79, "lower_mark_eV": -9.8, "upper_mark_eV": -0.9}}, "shares_within_0.3_eV_of_the_valence_band_top_percent": {"P 3p": 75, "Sc 3d": 19, "the rest": 6}, "shares_within_0.3_eV_of_the_conduction_band_bottom_percent": {"P 3p": 56, "Sc 3d": 20, "the rest": 24}, "shares_of_the_highest_filled_state_percent": {"P 3p": 71, "Sc 3d": 26, "the rest": 3}, "shares_of_the_lowest_empty_state_percent": {"P 3p": 58, "Sc 3d": 15, "the rest": 27}}, "ground_state": {"method": "r²SCAN", "program": "our DFT code", "energy_above_hull_meV_per_atom": 44, "magnetic_order": "none"}, "notes_on_the_results": {"notes": ["The remaining notes are on the crystal's structure and ground state.", "In r²SCAN, a gap as narrow as this crystal's is often half the real one, or less."]}, "run_times": {"this_property": ["Our DFT code, r²SCAN single point with density of states (12 atoms, 144 k-points, 792-point k-mesh for the density of states): 17 s on 16 vCPUs (AMD EPYC)."]}}